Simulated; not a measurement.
{"formula": "AlNbO4", "space_group": "C2/m", "property": "effective masses", "method": {"name": "r²SCAN without spin–orbit coupling or phonons, as the bare bands' conductivity masses, averaged over each edge's carriers at 300 K", "program": "The DFT code and BoltzTraP2 26.3.1"}, "notes": ["A carrier's mass is the harmonic mean over directions.", "The distance to the next band is the least at one k-point, among the states within 0.1 eV of the edge.", "Values are capped at 50 mₑ. A heavier mass is only rough, and the interpolation's noise can make it far too light.", "Coordinates of k are in the reciprocal axes of the conventional cell.", "The remaining notes are on the crystal's structure and ground state.", "In a wide-gap oxide of Ti, V, Nb, Ta, Mo or W, the gap in r²SCAN is typically 0 to 15% below the measured edge of absorption, by our tests."], "caution": "Some of these results are doubtful; see the notes after them.", "values": {"electron_mass_mₑ": 1.5, "electron_masses_by_direction_mₑ": {"along b": 0.69, "at 30° from the normal to the ab plane": 2.0, "at 30° from a": "over 50"}, "electron_density_of_states_mass_mₑ": 3.5, "effective_density_of_conduction_states_at_300_K_per_cm3": 1.6e+20, "conduction_bottom_at": "zone-boundary point k = (0, 0, 0.5)", "distance_to_the_next_conduction_band_eV": 0.34, "hole_mass_mₑ": 4.1, "hole_masses_by_direction_mₑ": {"along b": 3.1, "at 13° from the normal to the ab plane": 3.9, "at 13° from a": 6.5}, "hole_density_of_states_mass_mₑ": 6.5, "effective_density_of_valence_states_at_300_K_per_cm3": 4.2e+20, "valence_top_at": "near k = (0.99, 0.42, −0.49)", "distance_to_the_next_valence_band_eV": 0.08}, "structure": {"cell": {"a": 12.135, "b": 3.766, "c": 6.482, "beta": 107.76}, "sites": [["Al", "4i", 0.2021, 0, 0.3235], ["Nb", "4i", 0.1047, 0, 0.7369], ["O", "4i", 0.0572, 0, 0.3624], ["O", "4i", 0.1409, 0, 0.0265], ["O", "4i", 0.2631, 0, 0.6417], ["O", "4i", 0.3576, 0, 0.2965]], "relaxed_in": "r²SCAN", "starting_structure": "a calculated one from the Materials Project"}, "ground_state": {"method": "r²SCAN", "program": "dft", "energy_above_hull_meV_per_atom": 0, "magnetic_order": "none"}, "notes_on_the_results": {"notes": ["Electrons, whose edge lies at the zone-boundary point k = (0, 0, 0.5): 0.69 mₑ along b, 2.04 at 30° from the normal to the ab plane and 62 at 30° from a, with a harmonic mean of 1.54. Their density-of-states mass, with all bands and valleys, is 3.48 mₑ. At the edge's own wavevector, the next band lies 0.50 eV higher. Among the states within 0.1 eV of the edge, that vertical distance falls to about 0.34 eV."], "on_the_method": {"known_error": "We have no test on bands as narrow as its holes', whose masses depend strongly on the functional, and whose real carriers often hop as small polarons, while in our tests the electrons' masses of 12 semiconductors were 8% off HSE06's."}}, "run_times": {"this_property": ["r²SCAN single point with band energies, 5 runs (12 atoms, 72 k-points): from 3 s (bands at 121 k-points) to 12 s (bands at 320 k-points) on 16 vCPUs (AMD EPYC), summing to 29 s.", "r²SCAN single point with band energies (12 atoms, 72 k-points, bands at 1 k-point): 3 s on 4 vCPUs (AMD EPYC).", "BoltzTraP2, band interpolation and Boltzmann transport (12 atoms, 5 bands, 642 irreducible k-points): 13 s on 4 vCPUs (AMD EPYC).", "Together these used 8.8 vCPU-minutes."]}}